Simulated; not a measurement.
{"formula": "Cu3Sn", "space_group": "Cmcm", "property": "orbital make-up of the electronic states", "method": {"name": "r²SCAN, with Löwdin's projections of the states", "program": "our DFT code", "known_error": "In our tests on 61 crystals, our DFT code and VASP agreed within 0.05 eV on a centre and 1 point on a share nine times in ten, but another choice of orbitals often changes a share by 10 to 60% of itself, and typically moves a centre by 0.1 eV, or by 0.3 for an early metal's d and 0.7 for a metal's p."}, "notes": ["Our DFT code projects the states on free atoms' orbitals, made orthogonal by Löwdin's method, and our own script averages over energy, so counts and shares are approximate.", "A shell's centre is the mean energy of the middle 80% of its filled states, over all its element's atoms, and its marks are the means around their 10% and 90% points. Its count includes its share of the bonds, so a formally empty shell has one too.", "Energies are from the Fermi level, and states are counted down to −12 eV, or −17 for Sn 5s and Sn 5p. A shell may have gaps between its marks, so its centre is a mean and needn't be a level. Weight in a distant band can pull a mark far out, and the centre too.", "Densities of states are of both spins, and are converged to about 5%, except beside narrow peaks and in dips. Those at the Fermi level are averaged over about 0.1 eV, so beside a steep edge they take in its tail.", "The rest of the states lies in shells that aren't named, such as most elements' outer s, or in no orbital, as between the atoms. Most metals' empty p shells aren't projected on, so their neighbours' counts and shares take in part of that weight.", "These states are calculated without spin–orbit coupling, which would split Sn 5p.", "The remaining notes are on the crystal's structure and ground state.", "r²SCAN puts grey tin, the reference for Sn, about 0.1 eV per atom too far below white tin, the metal (against the real difference in Mehl et al., arXiv:2010.07168). So a metal's formation energy can be about 0.1 eV too high for each Sn atom, as our fit to measured intermetallics also finds, with a wide scatter. That changes its energy above the hull only where elemental Sn is a competing phase."], "structure": {"cell": {"a": 5.465, "b": 38.391, "c": 4.28}, "sites": [["Cu", "4c", 0, 0.0376, 0.25], ["Cu", "4c", 0, 0.1617, 0.25], ["Cu", "4c", 0, 0.2872, 0.25], ["Cu", "4c", 0, 0.4131, 0.25], ["Cu", "8g", 0.2373, 0.9805, 0.25], ["Cu", "8g", 0.2441, 0.6055, 0.25], ["Cu", "8g", 0.2463, 0.7307, 0.25], ["Cu", "8g", 0.2484, 0.8557, 0.25], ["Sn", "4c", 0, 0.5426, 0.25], ["Sn", "4c", 0, 0.6681, 0.25], ["Sn", "4c", 0, 0.793, 0.25], ["Sn", "4c", 0, 0.9171, 0.25]], "relaxed_in": "r²SCAN", "starting_structure": "a measured one from the Crystallography Open Database"}, "values": {"filled_shells": {"Cu 3d": {"electrons_per_atom": 9.8, "centre_eV": -3.35, "lower_mark_eV": -4.6, "upper_mark_eV": -2.3}, "Sn 5s": {"electrons_per_atom": 1.5, "centre_eV": -8.09, "lower_mark_eV": -10.6, "upper_mark_eV": -1.8}, "Sn 5p": {"electrons_per_atom": 3.4, "centre_eV": -4.0, "lower_mark_eV": -7.2, "upper_mark_eV": -0.7}}, "states_at_the_fermi_level_per_eV_per_atom": 0.23, "mean_states_per_eV_per_atom_in_ranges_from_the_fermi_level": {"−1.5 to 0 eV": 0.35, "−0.3 to 0 eV": 0.26, "0 to 0.3 eV": 0.23, "0 to 1.5 eV": 0.2}, "shares_at_the_fermi_level_percent": {"Sn 5p": 43, "Cu 3d": 25, "Sn 5s": 6, "the rest": 26}, "states_at_the_fermi_level_per_eV_per_atom_of_its_element": {"Cu 3d": 0.077, "Sn 5s": 0.056, "Sn 5p": 0.39}}, "ground_state": {"method": "r²SCAN", "program": "our DFT code", "energy_above_hull_meV_per_atom": 30, "magnetic_order": "none"}, "notes_on_the_results": {"notes": ["Within 1.5 eV of the Fermi level the density of states, per eV and atom and averaged over about 0.1 eV, is highest (0.46) at the lower end of that range. Within 1.5 eV of the Fermi level it is lowest (0.16) at +0.85 eV."]}, "run_times": {"this_property": ["Our DFT code, r²SCAN single point with density of states (32 atoms, 392 k-points, 2,160-point k-mesh for the density of states): 6.7 min on 16 vCPUs (AMD EPYC)."]}}